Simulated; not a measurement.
{"formula": "Tl2TeO3", "space_group": "P2_1/c", "property": "point defect", "of": {"defect": "Pb on Tl's site", "site": ["Tl", "4e", 0.0044, 0.2348, 0.3854]}, "method": {"name": "HSE06 supercell at one k-point, with the atoms held where r²SCAN+rVV10 left them after a search in PBEsol, and corrected for its size", "program": "VASP 6.6.1, with our DFT code for the band gap and the permittivities, and pydefect 0.10.1 for the correction"}, "notes": ["Charges from +1 to −1 were calculated, in a supercell of 48 atoms whose images lie 9.6 Å apart. There, at one mean-value k-point, away from Γ, VASP relaxed twelve defect structures with PBEsol, and then, with r²SCAN+rVV10, the best at each charge that the defect held. A relaxation stops, often at its first step in the second functional, once it is predicted to gain under 4 meV more in the first or 8 meV in the second, and that gain is counted. One that runs out of steps may have up to 50 meV left. The size correction (after Kumagai and Oba) uses a static permittivity of 17 to 20 by axis. Of two sites it is on the one that is lowest at a charge of +1, by 0.04 eV in PBEsol. Its other charges were started only there, and on another site its levels may differ.", "Only the nearest neighbours are listed, so longer bonds may be left out.", "In such a compound of Tl, HSE06's gap may be too wide as well as too narrow, and the levels' depths err with it.", "The remaining notes are on the crystal's structure and ground state.", "The gap in r²SCAN+rVV10 is typically 20 to 30% too narrow, by our tests."], "structure": {"cell": {"a": 8.877, "b": 4.824, "c": 11.693, "beta": 109.48}, "sites": [["Tl", "4e", 0.0044, 0.2348, 0.3854], ["Tl", "4e", 0.3079, 0.2305, 0.1884], ["Te", "4e", 0.3339, 0.7494, 0.4291], ["O", "4e", 0.1142, 0.7006, 0.3424], ["O", "4e", 0.3312, 0.1384, 0.4265], ["O", "4e", 0.4078, 0.6956, 0.2976]], "relaxed_in": "r²SCAN+rVV10", "starting_structure": "a calculated one from the Materials Cloud three-dimensional crystals database, as copied in the data set Massive Atomic Diversity"}, "values": {"host_band_gap_eV": 3.1, "stable_charges": [1, -1], "transition_levels": [{"charges": "+1/-1", "above_valence_band_eV": 2.87, "below_conduction_band_eV": 0.22}]}, "ground_state": {"method": "r²SCAN+rVV10", "program": "our DFT code", "energy_above_hull_meV_per_atom": 0, "magnetic_order": "none"}, "notes_on_the_results": {"notes": ["VASP then ran HSE06 on three of the defect's structures and on the perfect cell, with the atoms held. Those are the states that were stable in r²SCAN or might become so, and the hybrid hasn't tested any other charge. The valence-band top is the perfect cell's highest level, moved by r²SCAN's step from its k-point to the true top, and the gap of 3.1 eV is HSE06's by our DFT code. These values leave out spin–orbit coupling, which narrows the ground state's gap by 0.10 eV.", "As the Fermi level rises through the gap, the defect's charge goes from +1 to −1. (+1/−1) lies 2.87 eV above the valence-band top and 0.22 eV below the conduction-band bottom. It takes more than one electron at once (negative U), and there the charge 0 lies 0.18 eV higher by a hydrogen-like estimate.", "Counting from the valence-band top, the study from r²SCAN+rVV10's energies, in the same gap, has (+1/−1) at 2.67 eV.", "At a charge of +1, it has 4 O at 2.30 to 2.66 Å, where Tl had 4 O at 2.52 to 2.86 Å. At a charge of −1, it has 4 O at 2.26 to 2.56 Å, where Tl had 4 O at 2.52 to 2.86 Å.", "Spin–orbit coupling is left out, and could move a level in the 6p shell of Pb by half an eV or more, though hardly one in its 6s shell. At a charge of −1 the extra electrons spread widely from each of the search's usual starting structures that settled in PBEsol, whose conduction band lies too low. So four distorted starting structures were relaxed again at a k-point where that band lies 0.34 eV higher. The lowest structure that kept those electrons localised was relaxed in r²SCAN+rVV10 at the usual k-point, and kept them there too."], "on_the_method": {"known_error": "Twenty donors' levels were 0.13 eV from measured ones on average, but the eight deeper than 0.1 eV were 0.3 off and the worst 1.2."}}, "run_times": {"this_property": ["Our DFT code, r²SCAN single point (24 atoms, 18 k-points): 15 s on 4 vCPUs (AMD EPYC).", "Our DFT code, r²SCAN single point (24 atoms, 96 k-points): 14 s on 16 vCPUs (AMD EPYC).", "Our DFT code, r²SCAN single point with band energies, 4 runs (24 atoms, 18 k-points): from 8 s (bands at 15 k-points) to 21 s (bands at 74 k-points) on 16 vCPUs (AMD EPYC), summing to 54 s.", "Our DFT code, HSE06 single point with band energies (24 atoms, 18 k-points, bands at 2 k-points): 3.0 min on 16 vCPUs (AMD EPYC).", "Our DFT code, r²SCAN single point with band energies (24 atoms, 50 k-points, bands at 4 k-points): 27 s on 4 vCPUs (Intel Xeon Platinum 8175M).", "Our DFT code, r²SCAN DFPT Γ-point phonons, permittivity and Born charges with their ground state (24 atoms, 36 k-points, further k-points of its own for the field's response): 2.1 min on 16 vCPUs (Intel Xeon 6975P-C).", "pydefect, finite-size charge corrections, 17 runs: 2 to 3 s each on 4 vCPUs (AMD EPYC), summing to 44 s.", "Its runs, timed or not, include those on the perfect crystal, and the semilocal search for the defect's structures."]}}